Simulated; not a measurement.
{"material": "amorphous As₁₀Se₉₀", "nominal_atomic_percent": {"As": 10.0, "Se": 90.0}, "how_its_cells_were_made": "A learned potential (a NEP) cooled 6 melts of about 100 atoms (starting temperature 1200 K) at 0.7 K/ps, under 0.3 GPa, and another, PET-MAD, annealed them. VASP, in r²SCAN+rVV10 without spin, then relaxed each glass's atoms and volume at 0 K. The melts were cooled under a load, which was chosen to bring six trial glasses near their measured densities. So fast a quench leaves more disorder than a real glass has, and the composition may really crystallise or unmix.", "cell": "Number 4 of 6. One cell's values scatter about the glass's.", "atoms_in_the_cell": {"As": 10, "Se": 90}, "structure": {"method": "A learned potential's quench, last relaxed in r²SCAN+rVV10 by our DFT code.", "cubic_cell_side_angstrom": 14.562, "positions_angstrom": {"As": [[2.97, 9.5, 10.83], [10.58, 3.52, 3.7], [6.12, 9.3, 13.05], [0.34, 0.56, 12.74], [3.26, 4.66, 8.76], [1.63, 12.27, 5.58], [4.18, 7.13, 2.03], [4.01, 1.45, 7.81], [13.41, 5.61, 11.51], [4.11, 4.23, 0.15]], "Se": [[11.41, 6.19, 12.71], [4.96, 8.42, 8.37], [0.12, 2.29, 2.05], [1.77, 7.43, 10.45], [4.13, 12.19, 8.91], [2.14, 10.95, 9.07], [6.07, 3.44, 3.22], [12.65, 13.18, 5.35], [12.72, 10.74, 13.13], [14.37, 6.04, 7.77], [8.61, 0.32, 6.82], [0.83, 14.18, 9.33], [14.36, 1.72, 9.0], [6.81, 3.58, 10.33], [5.83, 5.78, 0.84], [11.72, 7.75, 8.99], [3.64, 11.9, 2.42], [7.61, 9.65, 0.34], [2.99, 2.47, 9.77], [3.42, 5.63, 3.74], [6.66, 1.25, 9.97], [8.9, 6.6, 2.12], [8.73, 0.52, 9.17], [12.52, 0.95, 5.81], [1.56, 4.7, 7.02], [14.51, 12.94, 3.96], [10.79, 7.26, 3.35], [5.87, 6.98, 10.01], [10.32, 12.48, 0.84], [3.26, 14.02, 5.28], [7.96, 7.97, 10.4], [5.13, 11.44, 13.73], [2.02, 1.09, 6.45], [10.0, 4.98, 11.21], [7.32, 10.12, 11.12], [5.69, 8.44, 3.4], [2.47, 9.43, 14.33], [0.74, 8.0, 0.4], [1.05, 5.82, 3.33], [9.04, 5.66, 7.33], [4.38, 7.1, 6.5], [11.31, 1.32, 2.91], [9.02, 7.77, 0.11], [10.49, 7.44, 6.96], [8.16, 2.47, 6.0], [10.61, 3.84, 7.33], [12.3, 9.97, 6.07], [11.16, 9.93, 9.52], [8.0, 0.69, 1.53], [12.56, 11.2, 8.05], [2.84, 10.65, 4.23], [0.73, 8.21, 7.58], [10.44, 1.23, 12.01], [6.3, 6.99, 5.12], [4.69, 3.68, 7.1], [12.57, 6.35, 2.1], [14.22, 7.89, 11.45], [10.83, 10.72, 2.42], [3.18, 0.79, 0.51], [6.28, 12.76, 4.84], [8.01, 10.26, 7.09], [14.09, 9.36, 1.9], [9.42, 0.0, 3.34], [3.99, 13.57, 10.82], [11.43, 1.43, 14.12], [5.43, 2.57, 13.57], [7.98, 2.97, 1.77], [14.36, 4.6, 13.47], [3.36, 5.62, 12.9], [13.73, 11.3, 0.55], [14.17, 13.43, 11.2], [12.31, 1.01, 8.14], [6.02, 11.89, 2.69], [6.17, 1.72, 4.74], [1.59, 10.58, 12.46], [13.23, 14.47, 14.36], [2.05, 13.75, 13.77], [14.49, 9.14, 5.59], [5.78, 10.95, 6.2], [11.81, 4.15, 1.71], [8.97, 10.29, 3.71], [0.36, 3.69, 3.93], [12.1, 4.19, 5.55], [11.23, 3.05, 10.75], [1.77, 3.98, 12.36], [7.3, 3.68, 12.64], [5.84, 13.05, 12.16], [1.96, 0.83, 2.48], [9.39, 11.5, 5.79], [10.34, 11.24, 13.47]]}}, "density": {"method": "The volume that VASP's r²SCAN+rVV10 gave after the learned potential's quench.", "known_error": "It was about 4% under the measured density in 32 chalcogenide glasses and films.", "g_per_cm3": 4.22}, "thermal_conductivity": {"method": "Calculated by the harmonic theory of Allen and Feldman, in r²SCAN+rVV10 without spin, by our plane-wave PAW DFT code. That relaxed the cell's atoms again at its volume, to 0.003 eV/Å, and found its force constants by perturbation theory, at 300 eV and Γ. They were interpolated to 4×4×4 wavevectors, with the long-ranged forces of the Born charges. A mode's diffusivity sums its couplings to the others by the heat flux, and we gave that sum's delta function a Gaussian's standard deviation of 0.35 meV, which is four spacings of the lower half of the modes. The modes have Bose–Einstein statistics, and the structure is frozen at every temperature. Anharmonicity, the long free paths of sound waves, any electrons' heat and a film's interfaces are left out.", "known_error": "It usually reads low, and it failed its check on changes. For about 35 chalcogenide glasses and films at room temperature, it gave a median of about 0.75 of the measured value, and 0.6 to 1.15 for eight in ten. Most bulk selenides read about 0.7, as did Ge₂Sb₂Te₅, the best-measured film, while one laboratory's films and two Te-rich glasses mostly read high. It followed the changes among bulk Ge–Ga–Se glasses, but among like tellurides it did worse than assuming none. Other temperatures are unchecked, and many such glasses soften or crystallise below 600 K.", "at_300_k_w_per_m_k": 0.126, "along_x_y_and_z_at_300_k_w_per_m_k": [0.125, 0.123, 0.13], "by_temperature_w_per_m_k": {"100 K": 0.116, "150 K": 0.122, "200 K": 0.124, "250 K": 0.125, "300 K": 0.126, "400 K": 0.127, "500 K": 0.127, "600 K": 0.127}}, "dielectric_response": {"method": "Perturbation theory in r²SCAN+rVV10 by our DFT code, on one shifted k-point, with the ions' part from the harmonic modes at Γ. One soft mode can dominate that part in a cell.", "known_error": "These weren't checked against measurements, and defect levels in a quenched cell's gap can inflate them. In 99 chalcogenide cells the electronic constant was a median 6% above that of a method in VASP, and the static one 9%.", "electronic_dielectric_constant": 7.14, "static_dielectric_constant": 8.49, "mean_born_charges_e": {"As": 1.52, "Se": -0.17}}, "run_times": ["r²SCAN+rVV10 relaxation, perturbation theory with a field and Allen–Feldman sums in our DFT code (100 atoms): 1,223 s on 16 vCPUs (AMD EPYC)."]}